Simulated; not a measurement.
{"formula": "LaMgNiGe2", "space_group": "P4/nmm", "property": "electric field gradients and quadrupole couplings", "method": {"name": "r²SCAN", "program": "our DFT code", "known_error": "In our tests on 74 crystals, 83 quadrupole couplings of various elements lay typically 10% from the measured ones, and within 25% four times in five, though small ones can be far off."}, "notes": ["The gradients are for atoms at rest. Vzz is the tensor's principal value of largest size. A coupling is the size of eQVzz/h, for the isotope's tabulated quadrupole moment Q (Stone, IAEA, INDC(NDS)-0833, 2021). A site's number counts its element's sites in the structure's order.", "The gradient at Ni is less sure than the known error says. In our repeats of gradients over 0.3 × 10²¹ V/m² that passed our other checks, our DFT code's and VASP's sizes differed by over a quarter at 17 of 48 sites of Ni and 12 of 44 of Ir, against 4% of all others."], "caution": "Some of these results are doubtful; see the notes after them.", "structure": {"origin_choice": 2, "cell": {"a": 4.318, "c": 10.513}, "sites": [["La", "2c", 0.25, 0.25, 0.2787], ["Mg", "2a", 0.75, 0.25, 0], ["Ni", "2c", 0.25, 0.25, 0.6062], ["Ge", "2b", 0.75, 0.25, 0.5], ["Ge", "2c", 0.25, 0.25, 0.8345]], "relaxed_in": "r²SCAN", "starting_structure": "a guess, made by putting other elements into another crystal's structure, and relaxing or resizing it with learned potentials"}, "values": {"sites": {"La": {"Vzz_1e21_V_per_m2": 6.91, "asymmetry": 0.0, "Vzz_axis": "along c (towards a neighbouring Ni)", "isotope": "139La", "quadrupole_coupling_size_MHz": 34.4, "highest_NQR_line_MHz": 7.38}, "Mg": {"Vzz_1e21_V_per_m2": -0.65, "asymmetry": 0.0, "isotope": "25Mg", "quadrupole_coupling_size_MHz": 3.11, "highest_NQR_line_MHz": 0.933}, "Ni": {"Vzz_1e21_V_per_m2": -2.06, "asymmetry": 0.0, "isotope": "61Ni", "quadrupole_coupling_size_MHz": 8.06, "highest_NQR_line_MHz": 4.03}, "Ge1": {"Vzz_1e21_V_per_m2": -10.1, "asymmetry": 0.0, "isotope": "73Ge", "quadrupole_coupling_size_MHz": 47.9, "highest_NQR_line_MHz": 7.98}, "Ge2": {"Vzz_1e21_V_per_m2": 1.97, "asymmetry": 0.0, "isotope": "73Ge", "quadrupole_coupling_size_MHz": 9.34, "highest_NQR_line_MHz": 1.56}}}, "ground_state": {"method": "r²SCAN", "program": "our DFT code", "energy_above_hull_meV_per_atom": 0, "magnetic_order": "none"}, "notes_on_the_results": {"notes": ["At Mg, Ni, Ge1 and Ge2, a coarser mesh of k-points may change the gradient by up to a quarter, or by 0.04 × 10²¹ V/m² where it is small."]}, "run_times": {"this_property": ["Our DFT code, r²SCAN single point with electric field gradients (10 atoms, 1,960 k-points): 17 s on 16 vCPUs (AMD EPYC).", "Our DFT code, r²SCAN single point with electric field gradients (10 atoms, 968 k-points): 35 s on 4 vCPUs (AMD EPYC).", "Together these used 6.9 vCPU-minutes."]}}